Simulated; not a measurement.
{"formula": "LaY2Ga", "space_group": "P4/mmm", "property": "a calculation that gave no result", "of": {"calculation": "magnetocrystalline anisotropy", "settings": {"functional": "r2SCAN", "self-consistent": false}}, "method": {"name": "magnetocrystalline anisotropy, for the crystal as relaxed in r²SCAN", "program": "dft"}, "notes": ["The remaining notes are on the crystal's structure and ground state.", "r²SCAN can give a metal moments that are too large, or that the real one lacks, and can choose the wrong order."], "structure": {"cell": {"a": 3.682, "c": 8.541}, "sites": [["La", "1a", 0, 0, 0], ["Y", "2h", 0.5, 0.5, 0.2999], ["Ga", "1b", 0, 0, 0.5]], "relaxed_in": "r²SCAN", "starting_structure": "a calculated one from the Alexandria database"}, "ground_state": {"method": "r²SCAN", "program": "dft", "energy_above_hull_meV_per_atom": 73, "magnetic_order": "antiferromagnetic"}, "notes_on_the_results": {"notes": ["The anisotropy is not settled, since the spins' response to spin–orbit coupling could not be solved."]}, "run_times": {"this_calculation": ["r²SCAN single point with force-theorem magnetic anisotropy, stopped by an error (8 atoms, 200 k-points, spin-polarised): 37 s on 16 vCPUs (AMD EPYC)."]}}